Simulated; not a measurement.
{"formula": "Ho2O3", "space_group": "Ia-3", "property": "surface energy and band edges", "of": {"face": "(1 1 0)", "terminations": ["HoO2, with O at 0.18 Å, 2 Ho at 0.26 Å, O at 0.35 Å, HoO2 at 0.53 Å and Ho4O6 at 2.13 Å beneath it as cut", "Ho, with Ho3O6 at 0.27 Å beneath it as cut"]}, "method": {"name": "r²SCAN on a slab, with HSE06 for the band edges that are marked so", "program": "our DFT code", "known_error": "In our tests on ten faces, ionisation energies were on average 0.4 eV off in HSE06 and 0.8 in r²SCAN, and up to 1.1 and 1.7 too low (MgO), and seven faces' affinities 0.3 and 0.4 eV off on average, and up to 0.9 and 1.2; the surface energy is untested."}, "notes": ["The band edges are the crystal's own, and leave out the face's states in the gap, which either side may hold.", "The cut breaks 15.3 Ho–O (2.23 to 2.32 Å) bonds per nm², for the two new faces together.", "The slab's two sides differ, so its energy and stress are their means, and any pair of numbers is in the order of the terminations.", "The band edges leave out the 4f levels of Ho, which may really lie in the gap and set the ionisation energy or the affinity.", "The slab is bare and stoichiometric. A learned potential (PET-OMat) chose its cut and starting positions, from which r²SCAN relaxed it, with its middle held. A reconstruction may have been missed.", "The remaining notes are on the crystal's structure and ground state.", "Ho is calculated as trivalent, with its 4f electrons held in the core, so their moment and levels are left out. Its PAW file is pslibrary's, regenerated with an added f projector that was set by agreement with VASP.", "The gap in r²SCAN is usually too narrow, but the 4f levels that are left out, above all Pr's and Tb's, can really lie inside a wide gap, and make the real one narrower still."], "caution": "Some of these results are doubtful; see the notes after them.", "values": {"mean_surface_energy_J_per_m2": 1.42, "ionisation_energy_eV": [5.39, 5.19], "electron_affinity_eV": [0.85, 0.65], "ionisation_energy_hse06_eV": [6.04, 5.84], "electron_affinity_hse06_eV": [0.51, 0.31], "filled_surface_states_above_valence_top_eV": 0.43, "empty_surface_states_below_conduction_bottom_eV": 0.7, "mean_tensile_surface_stress_averaged_over_directions_N_per_m": 0.3, "outer_atoms_move_out_from_slab_middle_A": [{"O": -0.06, "Ho": -0.19}, {"Ho": -0.19}]}, "structure": {"cell": {"a": 10.526}, "sites": [["Ho", "8a", 0, 0, 0], ["Ho", "24d", 0.2827, 0, 0.25], ["O", "48e", 0.0984, 0.1411, 0.6297]], "relaxed_in": "r²SCAN", "starting_structure": "a measured one from the Crystallography Open Database", "slab": {"atoms": 120, "thickness_A": 22.3, "surface_cell": {"a": 9.12, "b": 9.12, "gamma": 109.5}}}, "ground_state": {"method": "r²SCAN", "program": "our DFT code", "energy_above_hull_meV_per_atom": 0, "magnetic_order_without_4f_moments": "none"}, "notes_on_the_results": {"notes": ["The lowest of the face's empty states lies only 1.35 eV under the lower of the two vacuum levels. If it's on that side, it may reach well outside the face.", "The remaining notes are on the crystal's structure and ground state.", "Learned potentials relaxed some other structures of this formula and put them higher, and DFT didn't calculate them, so one may still be lower."]}, "run_times": {"this_property": ["The learned potential PET-OMat, first guess at the structure, which DFT may not use (40 atoms): 12 s on 4 vCPUs (AMD EPYC).", "The learned potential PET-OMat, screening and relaxations of candidate slabs, 7 runs: from 8 s (at most 128 atoms) to 4.5 min (at most 200 atoms, 1 face) on 16 vCPUs, summing to 16 min.", "Our DFT code, r²SCAN relaxation in a fixed cell, 6 runs (cell with vacuum): from 43 s (120 atoms, 4 k-points, 5 steps) to 6.4 min (320 atoms, 2 k-points, 4 steps) on 16 vCPUs, summing to 14 min.", "Our DFT code, r²SCAN single point, 14 runs: from 12 s (40 atoms, 22 k-points) to 5.5 min (40 atoms, 432 k-points) on 16 vCPUs, summing to 25 min.", "Our DFT code, r²SCAN single point, 2 runs (40 atoms): 46 s (32 k-points) and 2.1 min (36 k-points) on 4 vCPUs (Intel Xeon).", "Our DFT code, r²SCAN single point (240 atoms, 18 k-points, cell with vacuum): 29 min on 32 vCPUs (Intel Xeon).", "Our DFT code, r²SCAN single point with band energies, 3 runs (cell with vacuum): from 3.6 min (120 atoms, 9 k-points, bands at 14 k-points) to 6.1 min (320 atoms, 2 k-points, bands at 9 k-points) on 16 vCPUs, summing to 14 min.", "Our DFT code, r²SCAN single point with band energies, 2 runs (40 atoms, bands at 1 k-point): 16 s (2×2×2 k-mesh) and 22 s (3×3×3 k-mesh) on 4 vCPUs (Intel Xeon).", "Our DFT code, HSE06 single point with band energies (40 atoms, 2×2×2 k-mesh, bands at 1 k-point): 79 s on 16 vCPUs (AMD EPYC).", "Our DFT code, HSE06 single point, 2 runs (cell with vacuum): 37 min (160 atoms, 1 k-point) and 72 min (80 atoms, 4 k-points) on 32 vCPUs (Intel Xeon).", "Our DFT code, HSE06 single point, out of memory (200 atoms, 2 k-points, cell with vacuum): 56 s on 16 vCPUs (AMD EPYC).", "Together these used 93 vCPU-hours.", "These runs were for 4 cuts of its faces together."]}}